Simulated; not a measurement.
{"formula": "GaCr3Te6", "space_group": "P3m1", "property": "magnetic moments under pressure", "method": {"name": "r²SCAN+rVV10, from cells of slightly less and more volume with the shape and atoms relaxed, at 0 K", "program": "dft", "known_error": "In our tests of r²SCAN on three strongly magnetic metals, the net moment's fall with pressure was within 12% of the measured one in two of them, but three times too small in YFe₂, and in 29 crystals whose d ln m/d ln V was 1 or more, another meta-GGA found no magnetic order in half, and typically differed by a factor of two in the rest."}, "notes": ["The values leave out spin–orbit coupling.", "The remaining notes are on the crystal's structure and ground state.", "r²SCAN+rVV10 can give a metal moments that are too large, or that the real one lacks, and can choose the wrong order."], "caution": "The crystal's structure or ground state is in some doubt; see the notes after the results.", "values": {"log_moment_slope_with_log_volume": 0.58, "hydrostatic_bulk_modulus_GPa": 46.0}, "structure": {"cell": {"a": 8.022, "c": 19.566}, "sites": [["Ga", "1a", 0, 0, 0], ["Ga", "1a", 0, 0, 0.2545], ["Ga", "1b", "1/3", "2/3", 0.3366], ["Ga", "1c", "2/3", "1/3", 0.6732], ["Cr", "1a", 0, 0, 0.6219], ["Cr", "1b", "1/3", "2/3", 0.9508], ["Cr", "1c", "2/3", "1/3", 0.2967], ["Cr", "3d", 0.1753, 0.8247, 0.7952], ["Cr", "3d", 0.5025, 0.4975, 0.1252], ["Cr", "3d", 0.8375, 0.1625, 0.4668], ["Te", "1a", 0, 0, 0.3905], ["Te", "1a", 0, 0, 0.8658], ["Te", "1b", "1/3", "2/3", 0.2003], ["Te", "1b", "1/3", "2/3", 0.7153], ["Te", "1c", "2/3", "1/3", 0.0504], ["Te", "1c", "2/3", "1/3", 0.5373], ["Te", "3d", 0.1593, 0.8407, 0.5437], ["Te", "3d", 0.1805, 0.8195, 0.0444], ["Te", "3d", 0.493, 0.507, 0.8741], ["Te", "3d", 0.5126, 0.4874, 0.3838], ["Te", "3d", 0.8198, 0.1802, 0.2075], ["Te", "3d", 0.847, 0.153, 0.7144]], "relaxed_in": "r²SCAN+rVV10", "starting_structure": "a guess, made by putting other elements into another crystal's structure, and relaxing or resizing it with learned potentials"}, "ground_state": {"method": "r²SCAN+rVV10", "program": "dft", "energy_above_hull_meV_per_atom": 16, "magnetic_order": "ferromagnetic", "kind_of_order_is_decided_in_this_method": false}, "notes_on_the_results": {"notes": ["With 2% less and more volume (steps of 0.02 in ln V), and the shape and atoms relaxed, in the same magnetic order, the pressure changes by +0.97 and −0.88 GPa, which is a bulk modulus of 46.0 GPa. Each 1% of volume changes a by 0.32% and c by 0.36%.", "The integral of the spin density's size, which is 1.20 μB per atom, changes by −1.16% when squeezed and by +1.16% when stretched, so d ln m/d ln V is 0.58. The net moment changes by −0.018 and +0.026 μB per formula unit.", "The remaining notes are on the crystal's structure and ground state.", "The magnetic order is undecided, since the lowest states are too close to rank with confidence."]}, "run_times": {"this_property": ["r²SCAN+rVV10 relaxation in a fixed cell, 5 runs (40 atoms, 108 k-points, spin-polarised): from 4.5 min (3 steps) to 11 min (5 steps) on 16 vCPUs (Intel Xeon), summing to 35 min."]}}